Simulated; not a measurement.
{"property": "XPS core-level shifts at a defect", "host": "4H-SiC", "formula": "SiC", "space_group": "P6_3mc", "defect": "O on a site of C next to a vacancy of C", "symbol": "O_C–v_C(0)", "charge": 0, "series": ["Core-level shifts of O in 4H-SiC", "Core-level shifts of the host's atoms around a guest on a site of C next to a vacancy of C in 4H-SiC"], "method": "Every value is calculated by DFT, and not measured, in the plane-wave PAW program VASP 6.6.1. The cell has 160 sites, on a lattice from r²SCAN in our DFT code, with one mean-value k-point, a cutoff of 410 eV and the PAW files C, O and Si_GW. The start is the lowest state of this charge in an earlier search of many sites, shapes and spins, in r²SCAN and HSE06. Its relaxation is in the meta-GGA r²SCAN, as a closed shell. That state's bonds, charges and core levels are used to choose at most three atoms, within 5.5 Å of the defect. On that structure, r²SCAN, the screened hybrid HSE06 and the GGA PBEsol give each one's binding energy as the difference of two total energies (ΔSCF), without and with a whole core hole. Its electron leaves the cell, the valence electrons relax, and the atoms and the other core electrons are held. The hole has no spin, and there is no spin–orbit coupling. Such an energy holds a constant of the PAW file, so only its shift is given, from a reference in the same supercell. Our own code aligns each cell with the perfect one by its far atoms' core levels, and takes out the potential of a charged defect's images, as Kumagai and Oba's point charges (Phys. Rev. B 89, 195205) in the crystal's calculated static permittivity. Bader charges are from critic2, with the smooth valence density summed in the whole density's basins, so they can differ from all-electron ones. The warm-ups start from neutral atoms' density, which in a charged cell draws a harmless warning from VASP's mixer (BRMIX).", "definitions": "A positive shift is to a higher binding energy. It's that between two peaks of one sample, with one Fermi level, in the limit of few defects. A defect that moves the Fermi level also moves all the peaks together, which isn't counted. A charged defect's own potential is counted, with no screening by free carriers or by a nearby defect of the other sign. The initial-state part is from the Kohn–Sham core level in the ground state, and the screening part is the rest, which is negative where the electrons screen the hole better than at the reference. The final state is the one that an SCF with a closed shell reached, and there are no satellites, widths or intensities. Few atoms lie beside a dilute defect, so a shift doesn't show that its peak could be seen. A small v is a vacancy.", "lab_check": "This method missed its lab check, whose mark was a mean miss of 25%. On 36 shifts of a host's atom with one or two known bonds changed, r²SCAN's mean miss was 0.63 eV, or 56% of the measured shifts' mean size (59% in HSE06 and 52% in PBEsol). Of the 34 that were measured at 0.3 eV or more, it gave 33 the right sign and 1 almost no shift, but it gave the smaller shift of Si–H in silicon the wrong sign. All are lines of O, C, Si, Ge or As, so no metal's line was checked, and none was measured at a lone defect in a bulk crystal. They are of the same bond at a surface, at an interface or in a film, where its strain, screening and charge differ. Our shift was too large in 13 of the 14 where our defect was charged (mostly O–H), and too small in 15 of the 22 where it was neutral. On 6 shifts between two forms of a guest, mostly in heavily doped or implanted samples, r²SCAN's mean miss was 2.55 eV (89%), with every sign right. Most of that miss is from two shifts in SiO₂ between forms of opposite charge, which it made about 2.5 times too large.", "known_error": "In our tests in r²SCAN, a cell about twice as large moved 35 shifts at 16 charged defects by a mean 0.02 eV (1.5% of their mean size) and at most 0.08, and 12 shifts at 6 neutral ones by a mean 0.04 eV (6%) and at most 0.15, at a deep defect in silicon. A cutoff of 600 eV with harder PAW files for the light elements moved 20 shifts by a mean 0.01 eV (0.7%). Like atoms' core levels in the perfect cells differ by up to 0.04 eV, and mostly by under 0.01, so a shift of under 0.1 eV means little. Searching 61 defects again, with three times the random moves, found a lower state at 7 of their 183 stable charges (4%).", "notes": ["Any electrons in the empty site are counted in its neighbours' Bader charges, and can be shared out unevenly among like atoms, so only their sum is reliable.", "In our tests on a few gas molecules, the frozen core of this PAW file for Si made Si 2p shifts about 10% larger than all-electron ΔSCF's in PySCF with bonds to F or Cl, and about 20% with bonds to O."], "lines": [{"line": "O 1s", "atom": "O1", "which": "the defect's own O", "neighbours_in_r²SCAN": "3 Si at 1.84 to 1.85 Å", "Bader_charge_in_r²SCAN_e": -1.68, "against": "the line of O_C(+2) in the same crystal", "shift_eV": {"r²SCAN": -1.13, "HSE06": -1.13, "PBEsol": -1.09}, "agreement_between_methods": "The three methods agree on the sign. They span 0.04 eV, or 4% of their mean size.", "parts_in_r²SCAN_eV": {"initial_state": -1.59, "screening": 0.46}, "alignment_and_images_included_in_r²SCAN_eV": -0.72, "reference_sites_in_r²SCAN": [{"neighbours": "4 Si at 2.00 to 2.02 Å", "Bader_charge_e": -1.66}]}, {"line": "Si 2p", "atom": "Si2", "which": "the Si whose bonds the defect changes most, or one of several such, which is on or near a site of its own, 1.0 Å from the nearest part of the defect", "neighbours_in_r²SCAN": "2 C at 2.16 to 2.17 Å and 3 Si at 2.30 to 2.42 Å", "Bader_charge_in_r²SCAN_e": 1.21, "against": "the line of Si on the same kind of site in the perfect crystal", "shift_eV": {"r²SCAN": -1.14, "HSE06": -1.03, "PBEsol": -0.97}, "shift_from_the_mean_line_of_all_its_sites_eV": {"r²SCAN": -1.12, "HSE06": -1.01, "PBEsol": -0.95}, "agreement_between_methods": "The three methods agree on the sign. They span 0.17 eV, or 16% of their mean size.", "parts_in_r²SCAN_eV": {"initial_state": -0.55, "screening": -0.59}, "alignment_and_images_included_in_r²SCAN_eV": -0.05, "reference_sites_in_r²SCAN": [{"share": 0.5, "neighbours": "4 C at 1.88 to 1.89 Å", "Bader_charge_e": 2.74, "shift_from_the_mean_eV": -0.02}, {"is_this_atom's": true, "share": 0.5, "neighbours": "4 C at 1.89 to 1.90 Å", "Bader_charge_e": 2.73, "shift_from_the_mean_eV": 0.02}]}, {"line": "C 1s", "atom": "C17", "which": "of the C at and around the defect, the one with the largest initial-state shift, which is on or near a site of its own, 3.0 Å from the nearest part of the defect", "neighbours_in_r²SCAN": "4 Si at 1.85 to 1.92 Å", "Bader_charge_in_r²SCAN_e": -2.72, "against": "the line of C on the same kind of site in the perfect crystal", "shift_eV": {"r²SCAN": 0.29, "HSE06": 0.3, "PBEsol": 0.28}, "shift_from_the_mean_line_of_all_its_sites_eV": {"r²SCAN": 0.27, "HSE06": 0.27, "PBEsol": 0.25}, "agreement_between_methods": "The three methods agree on the sign. They span 0.02 eV, or 7% of their mean size.", "parts_in_r²SCAN_eV": {"initial_state": 0.31, "screening": -0.02}, "alignment_and_images_included_in_r²SCAN_eV": -0.05, "reference_sites_in_r²SCAN": [{"is_this_atom's": true, "share": 0.5, "neighbours": "4 Si at 1.88 to 1.90 Å", "Bader_charge_e": -2.73, "shift_from_the_mean_eV": -0.03}, {"share": 0.5, "neighbours": "4 Si at 1.89 Å", "Bader_charge_e": -2.73, "shift_from_the_mean_eV": 0.03}]}], "structure_in_r²SCAN": {"shape": "One O lies 0.32 Å from a 4-fold site of C, with 3 Si at 1.84 to 1.85 Å. A 4-fold site of C is empty, 3.35 Å from the O. Of the host's other atoms, these have drawn together: Si–Si from 3.08 to 2.30 Å, Si–Si from 3.08 to 2.42 Å and Si–Si from 3.08 to 2.42 Å. The empty site of C is of kind 2 of 2, which has 4 Si at 1.89 Å in the perfect crystal. The site of C that holds O is of kind 1 of 2, which has 4 Si at 1.88 to 1.90 Å in the perfect crystal.", "largest_force_eV_per_Å": 0.02, "triplet_above_the_closed_shell_at_this_structure_and_k_point_eV": 1.21, "nearest_and_most_shifted_atoms": {"columns": "atom, x, y and z (Å from the defect's middle), Bader charge (e), and initial-state shift (eV; C 1s, O 1s and Si 2p) from its own site in the perfect crystal, or for one of the defect's own atoms from its reference", "rows": ["O1 0.766 -0.439 1.421 -1.68 -1.59", "Si2 0.113 -0.063 -1.283 +1.21 -0.55", "Si3 2.329 0.471 1.779 +2.80 +1.02", "Si4 0.760 -2.253 1.772 +2.80 +1.03", "Si5 -0.809 0.468 1.781 +2.79 +1.02", "Si6 -2.196 -0.566 -0.767 +1.77 -0.45", "Si7 -0.618 2.188 -0.767 +1.77 -0.43", "Si8 -0.673 0.385 -3.397 +1.85 -0.48", "C9 0.771 -2.216 3.628 -2.74 +0.18", "C10 -0.768 0.442 3.639 -2.74 +0.15", "C11 2.308 0.443 3.635 -2.74 +0.19", "C12 2.191 0.487 -1.453 -2.59 -0.09", "C13 0.682 -2.154 -1.457 -2.57 -0.08", "C14 -3.759 0.407 -1.410 -2.69 +0.15", "C15 -2.246 3.063 -1.408 -2.68 +0.19", "C16 -2.259 1.301 -3.920 -2.71 +0.12", "C17 2.280 -3.066 1.095 -2.72 +0.31"]}, "references": {"O_C(+2)": "One O lies on a 4-fold site of C, with 4 Si at 2.00 to 2.02 Å. The site of C that holds O is of kind 1 of 2, which has 4 Si at 1.88 to 1.90 Å in the perfect crystal."}, "primitive_cell_Å": ["3.0779 0.0000 0.0000", "-1.5390 2.6655 0.0000", "0.0000 0.0000 10.0772"], "supercell_matrix": [[0, 4, 0], [2, -1, -1], [-5, -2, 0]], "nearest_image_Å": 12.3}, "run_times": ["r²SCAN relaxation in VASP, with core levels and a triplet's single point, 2 runs (159 to 160 atoms): 412 to 726 s each on 16 vCPUs (AMD EPYC, Intel Xeon).", "r²SCAN relaxation of the perfect cell in VASP, with core levels and Bader charges (160 atoms): 369 s on 16 vCPUs (AMD EPYC).", "r²SCAN single point in VASP, and its Bader charges in critic2, 3 runs (159 to 160 atoms): 158 to 310 s each on 16 vCPUs (AMD EPYC).", "r²SCAN single points without a core hole and with each, in VASP, from a semilocal warm-up, 4 runs (159 to 160 atoms): 379 to 759 s each on 16 vCPUs (AMD EPYC).", "HSE06 single point without a core hole, in VASP, from a semilocal warm-up, 3 runs (159 to 160 atoms): 589 to 713 s each on 16 vCPUs (AMD EPYC).", "HSE06 single point with a core hole, in VASP, from a semilocal warm-up, 8 runs (159 to 160 atoms): 397 to 757 s each on 16 vCPUs (AMD EPYC).", "PBEsol single points without a core hole and with each, in VASP, from a semilocal warm-up, 4 runs (159 to 160 atoms): 113 to 322 s each on 16 vCPUs (AMD EPYC).", "PBEsol single point without a core hole, in VASP, from a semilocal warm-up (160 atoms): 72 s on 16 vCPUs (AMD EPYC)."]}